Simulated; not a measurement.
{"formula": "VWCr14", "space_group": "Cmmm", "property": "magnetic ground state among collinear orders", "method": {"name": "r²SCAN", "program": "dft", "known_error": "On metals of V to Ni other than oxides and halides in our tests, it told rightly whether a magnet has a net moment or is an antiferromagnet in 82 of 96, made strong magnets' net moments 14% too large on average, and gave moments to 13 of 22 that have no magnetic order. Its competing phases and elements may have used any of our builds. Put on one zero, their energies agreed within 0.13 meV per atom in nine of ten, but about one magnetic run in fifty ended in another state."}, "notes": ["The moments are spins alone, and a site's is that within a sphere whose radius is about 0.4 of its atom's shortest bond.", "A label such as Cr1 counts that element's sites, in the structure's order.", "The values with spin–orbit coupling rest on a further run, with no atom moved and the spins started along c. All the others leave it out.", "Moments that are too large can reverse the polarisation's sign, as they do in iron.", "r²SCAN puts the magnetic metals Cr, Fe and Co too low in energy beside many of their compounds, so one that has been made can seem unstable, most of all where that element is among its competing phases.", "In our tests r²SCAN made most magnetic metals' net moments too large, a few by over half. A weak moment can be several times too large, and even a large one may not be real.", "The magnetic orders were compared without spin–orbit coupling, which is strong on W, and can change which is lowest.", "r²SCAN's large moments on Cr made several metals' volumes over 5% too large in our tests."], "caution": "Some of these results are doubtful; see the notes after them.", "values": {"magnetic_order": "ferrimagnetic", "kind_of_order_is_decided_in_this_method": true, "net_moment_μB_per_formula_unit": 0.21, "magnetisation_T": 0.011, "site_moments_μB": {"V": -1.67, "W": -0.79, "Cr1": -2.52, "Cr2": -2.5, "Cr3": 2.06, "Cr4": 2.48, "Cr5": -2.51, "Cr6": 2.27}, "spin_polarisation_at_fermi_level_percent": -32, "with_spin_orbit": {"sizes_of_spin_moments_μB": {"V": 1.66, "W": 0.78, "Cr": {"from": 2.06, "to": 2.52}}, "net_spin_moment_μB_per_formula_unit": 0.25}, "without_it_on_the_same_k_points": {"sizes_of_spin_moments_μB": {"V": 1.67, "W": 0.79, "Cr": {"from": 2.06, "to": 2.52}}, "net_spin_moment_μB_per_formula_unit": 0.24}, "list_of_orders": [{"order": "the ground state's order (spins opposed in all of the Cr4–Cr5 pairs at 2.55 Å)", "energy_meV_per_magnetic_atom": -333}, {"order": "no moments", "energy_meV_per_magnetic_atom": 0}]}, "structure": {"cell": {"a": 5.937, "b": 8.405, "c": 8.406}, "sites": [["V", "2a", 0, 0, 0], ["W", "2b", 0.5, 0, 0], ["Cr", "2c", 0.5, 0, 0.5], ["Cr", "2d", 0, 0, 0.5], ["Cr", "4e", 0.25, 0.25, 0], ["Cr", "4f", 0.25, 0.25, 0.5], ["Cr", "8n", 0, 0.2492, 0.2527], ["Cr", "8o", 0.2492, 0, 0.2511]], "relaxed_in": "r²SCAN", "starting_structure": "a calculated one from the Alexandria database"}, "ground_state": {"method": "r²SCAN", "program": "dft", "energy_above_hull_meV_per_atom": 44}, "notes_on_the_results": {"notes": ["By their coarse meshes of k-points, the list's energies can be several meV off.", "The polarisation is averaged over about 0.1 eV, and is negative since it favours the minority spin.", "Spins are opposed in all of the Cr4–Cr5 pairs at 2.55 Å and in all of the Cr2–Cr6 pairs at 2.56 Å.", "This is the lowest state found from 104 collinear starts. The list's distances and energies, per V or Cr atom, are from rougher runs with fewer k-points, on one structure close to the final one. With the two compared states relaxed and with the full k-points, this state lies 211 meV per V or Cr atom below the state without moments."]}}